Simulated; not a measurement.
{"formula": "Ca2AuZn4Ga3", "space_group": "P-4m2", "property": "plasma frequency and Fermi velocity", "method": {"name": "r²SCAN", "program": "The DFT code and BoltzTraP2 26.3.1", "known_error": "In our tests on 28 metals, its plasma frequencies missed the measured ones by 13% in the median and were mostly too high, most of all in the magnets Fe and FeSn, at 1.7 and 2.6 times the measured."}, "notes": ["BoltzTraP2 interpolated the bands from 693 irreducible k-points. The sums over the Fermi surface are at 300 K, without spin–orbit coupling. The plasma frequency is Drude's, unscreened. All electrons are taken to have one mean free path λ, which isn't calculated. Correlations that make electrons heavier are left out."], "values": {"plasma_frequency_eV": 5.74, "rms_fermi_velocity_1e5_m_per_s": 7.9, "resistivity_times_mean_free_path_1e-16_ohm_m2": 12.1, "lowest_plasma_frequency_eV": 5.12, "highest_plasma_frequency_eV": 6.03, "resistivity_times_mean_free_path_along_best_axis_1e-16_ohm_m2": 10.7, "resistivity_times_mean_free_path_along_worst_axis_1e-16_ohm_m2": 16.7}, "structure": {"cell": {"a": 4.192, "c": 10.827}, "sites": [["Ca", "2g", 0, 0.5, 0.2502], ["Au", "1a", 0, 0, 0], ["Zn", "1c", 0.5, 0.5, 0.5], ["Zn", "1d", 0, 0, 0.5], ["Zn", "2g", 0, 0.5, 0.8604], ["Ga", "1b", 0.5, 0.5, 0], ["Ga", "2g", 0, 0.5, 0.6338]], "relaxed_in": "r²SCAN", "starting_structure": "a calculated one from the Alexandria database"}, "ground_state": {"method": "r²SCAN", "program": "dft", "energy_above_hull_meV_per_atom": 49, "magnetic_order": "none"}, "notes_on_the_results": {"notes": ["The plasma frequency is 6.03 eV in the ab plane and 5.12 along c, with a root mean square of 5.74. On their own k-mesh, these sums have 0.38 states per eV and atom at the Fermi level.", "The resistivity times λ is 10.7 × 10⁻¹⁶ Ω m² in the ab plane and 16.7 along c, with a harmonic mean of 12.1."]}, "run_times": {"this_property": ["r²SCAN single point with band energies (10 atoms, 256 k-points, bands at 50 k-points): 31 s on 4 vCPUs (AMD EPYC).", "r²SCAN single point with band energies, 6 runs (10 atoms, 256 k-points): from 21 s (bands at 115 k-points) to 31 s (bands at 320 k-points) on 16 vCPUs (AMD EPYC), summing to 2.6 min.", "BoltzTraP2, band interpolation and Boltzmann transport, 4 runs (10 atoms, 7 bands): from 10 s (115 irreducible k-points) to 15 s (276 irreducible k-points) on 4 vCPUs (AMD EPYC), summing to 49 s.", "Together these used 47 vCPU-minutes."]}}